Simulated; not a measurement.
{"material": "amorphous Co₄₅B₂₇Y₁₈Fe₁₀", "nominal_atomic_percent": {"B": 27.0, "Co": 45.0, "Fe": 10.0, "Y": 18.0}, "how_its_cells_were_made": "The learned potential PET-OMat-S 1.0 cooled 4 melts of about 100 atoms (starting temperature 3100 to 3300 K) at 86 to 90 K/ps, with its pressure corrected to DFT's, to 45% of their starting temperature, and then to 300 K in a few ps. VASP, in r²SCAN at one k-point, with collinear spin from a ferromagnetic start, then relaxed each glass's atoms and volume at 0 K. So fast a quench leaves more disorder than a real glass has, and the composition may really crystallise or unmix.", "cell": "Number 3 of 4. One cell's values scatter about the glass's.", "atoms_in_the_cell": {"B": 27, "Co": 45, "Fe": 10, "Y": 18}, "structure": {"method": "A learned potential's quench, relaxed in r²SCAN by VASP.", "cubic_cell_side_angstrom": 10.845, "positions_angstrom": {"B": [[1.74, 0.52, 8.39], [10.11, 2.01, 6.67], [10.14, 5.67, 1.97], [6.88, 6.66, 5.55], [2.71, 5.48, 8.39], [7.37, 10.65, 1.08], [0.08, 4.24, 7.43], [9.82, 3.08, 3.73], [7.61, 6.36, 0.32], [10.45, 10.68, 0.98], [6.92, 8.3, 7.99], [5.9, 3.88, 4.94], [2.23, 7.49, 0.86], [1.01, 1.88, 9.28], [1.28, 0.35, 1.23], [5.61, 3.75, 6.7], [3.97, 6.64, 8.93], [1.95, 8.71, 10.37], [7.0, 9.54, 9.35], [6.9, 4.26, 2.3], [8.75, 10.2, 5.98], [5.98, 5.33, 6.12], [8.97, 3.63, 10.47], [7.81, 0.22, 8.78], [0.86, 5.81, 8.17], [0.28, 5.71, 9.94], [8.72, 1.91, 2.88]], "Co": [[7.53, 3.17, 3.73], [5.9, 7.93, 4.15], [6.46, 0.56, 10.27], [3.68, 2.61, 1.41], [7.87, 7.78, 9.8], [0.93, 10.61, 10.11], [0.61, 6.5, 0.88], [9.77, 5.12, 3.94], [10.13, 1.7, 10.68], [6.62, 5.46, 4.03], [7.42, 0.2, 4.7], [1.9, 6.78, 9.65], [0.12, 3.97, 0.32], [6.05, 9.25, 0.43], [6.27, 2.03, 5.74], [8.42, 1.03, 6.94], [3.79, 7.94, 10.64], [9.41, 1.4, 4.75], [0.94, 9.06, 1.18], [9.84, 8.26, 6.14], [9.57, 5.26, 8.55], [0.41, 10.37, 3.05], [1.32, 4.04, 9.15], [6.76, 9.55, 2.79], [7.17, 4.35, 0.4], [8.01, 1.89, 0.85], [1.7, 2.18, 0.33], [10.66, 1.7, 2.16], [5.38, 8.23, 9.18], [2.79, 10.62, 4.59], [8.59, 7.02, 4.5], [8.14, 5.82, 2.27], [4.3, 5.23, 7.33], [2.94, 0.41, 6.84], [0.26, 3.69, 5.37], [9.31, 5.64, 0.03], [5.44, 7.4, 6.81], [1.92, 4.67, 6.73], [9.27, 9.45, 4.19], [4.12, 8.8, 5.31], [0.86, 1.7, 4.36], [5.13, 10.76, 4.73], [8.46, 9.53, 7.82], [9.96, 2.89, 8.62], [5.54, 2.73, 0.13]], "Fe": [[8.83, 0.03, 2.39], [10.1, 0.54, 8.54], [8.32, 6.96, 7.18], [9.19, 3.75, 1.82], [10.64, 6.09, 6.27], [2.43, 1.16, 2.7], [1.18, 2.27, 7.23], [7.24, 8.78, 5.78], [4.92, 4.04, 2.86], [8.84, 10.48, 10.48]], "Y": [[8.38, 4.09, 6.09], [0.47, 10.47, 6.05], [6.44, 5.69, 8.95], [5.82, 1.31, 2.54], [5.57, 6.74, 1.66], [3.57, 9.17, 2.48], [9.05, 8.19, 1.53], [2.66, 8.45, 7.63], [3.69, 10.81, 10.4], [3.83, 6.02, 4.79], [7.19, 2.64, 8.77], [1.38, 4.06, 2.8], [5.59, 10.59, 7.41], [0.67, 7.52, 3.77], [3.53, 2.57, 5.16], [3.24, 5.0, 0.22], [3.69, 2.78, 8.57], [10.44, 8.15, 9.08]]}}, "density": {"method": "The volume that VASP's r²SCAN gave after the learned potential's quench.", "known_error": "Against 31 measured amorphous metals it was 3% high on average, and its root-mean-square error in a change was 9%.", "g_per_cm3": 6.64}}